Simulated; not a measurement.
{"formula": "La2IrZn", "space_group": "Amm2", "property": "electric field gradients and quadrupole couplings", "method": {"name": "r²SCAN", "program": "dft", "known_error": "These runs use's own PAW data, which differ from the ground state's."}, "notes": ["The gradients are for atoms at rest. Vzz is the tensor's principal value of largest size. A coupling is the size of eQVzz/h, for the isotope's tabulated quadrupole moment Q (Stone, IAEA, INDC(NDS)-0833, 2021). A site's number counts its element's sites in the structure's order.", "Spin–orbit coupling is left out, which can move the gradients at and beside Ir. In our tests it moved some heavy elements' by next to nothing, and Bi's in Bi₂Se₃ by over half."], "caution": "Some of these results are doubtful; see the notes after them.", "values": {"sites": {"La1": {"Vzz_1e21_V_per_m2": -0.4, "asymmetry": 0.81, "isotope": "139La", "quadrupole_coupling_size_MHz": 2.01, "highest_NQR_line_MHz": 0.4}, "La2": {"Vzz_1e21_V_per_m2": -6.2, "asymmetry": 0.69, "isotope": "139La", "quadrupole_coupling_size_MHz": 30.9, "highest_NQR_line_MHz": 6.28}, "Ir": {"Vzz_1e21_V_per_m2": 23.7, "asymmetry": 0.87, "Vzz_axis": "along b", "isotope": "191Ir", "quadrupole_coupling_size_MHz": 468, "highest_NQR_line_MHz": 262}, "Zn": {"Vzz_1e21_V_per_m2": 5.7, "asymmetry": 0.57, "isotope": "67Zn", "quadrupole_coupling_size_MHz": 16.8, "highest_NQR_line_MHz": 4.77}}}, "structure": {"cell": {"a": 4.519, "b": 4.103, "c": 11.123}, "sites": [["La", "2a", 0, 0, 0], ["La", "2b", 0.5, 0, 0.2716], ["Ir", "2a", 0, 0, 0.6951], ["Zn", "2b", 0.5, 0, 0.5672]], "relaxed_in": "r²SCAN", "starting_structure": "a calculated one from the Alexandria database"}, "ground_state": {"method": "r²SCAN", "program": "dft", "energy_above_hull_meV_per_atom": 52, "magnetic_order": "none"}, "notes_on_the_results": {"notes": ["By Löwdin's projections in the DFT code, Ir's d orbitals hold 8.19 electrons, and dxy + dx²−y² − (dxz + dyz)/2 − dz² is −0.02, with z along the axis of Vzz. These counts move charge from anions to cations, so they compare only between sites with like neighbours, and to about 0.03 electron. A positive imbalance makes Vzz more positive, but uneven p orbitals, which aren't counted, often outweigh it.", "The gradient at Ir is less sure than the known error says.", "At La1, La2 and Zn, a coarser mesh of k-points may change the gradient by up to a quarter, or by 0.04 × 10²¹ V/m² where it is small.", "Where the asymmetry is near 1, Vzz's sign and axis say little.", "The remaining notes are on the crystal's structure and ground state.", "Another structure of this formula, one from Alexandria in space group P2_1/m, lies 37 meV per atom below the crystal."]}, "run_times": {"this_property": ["r²SCAN single point with electric field gradients (4 atoms, 9,600 k-points): 87 s on 16 vCPUs (Intel Xeon).", "r²SCAN single point with electric field gradients on a coarser k-mesh as a check (4 atoms, 3,900 k-points): 57 s on 4 vCPUs (Intel Xeon).", "r²SCAN single point (4 atoms, 2,112 k-points): 1.7 min on 4 vCPUs (Intel Xeon).", "Together these used 34 vCPU-minutes."]}}